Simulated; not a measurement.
{"formula": "Sr4RhTaO8", "space_group": "Cmmm", "property": "point defect", "of": {"defect": "Ti on Ta's site"}, "method": {"name": "HSE06 supercell at one k-point, with the atoms held where r²SCAN left them after a search in PBEsol, and corrected for its size", "program": "VASP 6.6.1, with our DFT code for the band gap and the permittivities, and pydefect 0.10.1 for the correction"}, "notes": ["Charges from +1 to −2 were calculated, in a supercell of 84 atoms whose images lie 11.1 Å apart. There, at one mean-value k-point, away from Γ, VASP relaxed ten defect structures with PBEsol, and then, with r²SCAN, the best at each charge that the defect held. A relaxation stops, often at its first step in the second functional, once it is predicted to gain under 4 meV more in the first or 8 meV in the second, and that gain is counted. One that runs out of steps may have up to 50 meV left. The size correction (after Kumagai and Oba) uses a static permittivity of 13 to 21 by axis.", "Where Ti has a partly filled d or f shell, its levels are less sure, since its structures and spins come from semilocal functionals, and a hybrid too can misplace such a shell.", "Only the nearest neighbours are listed, so longer bonds may be left out.", "In such a compound of Rh and Ta, HSE06's gap may be too wide as well as too narrow, and the levels' depths err with it.", "The remaining notes are on the crystal's structure and ground state.", "In our tests on compounds of Rh, Ir, Pd, Pt or Au with oxygen or a halogen, the gap in r²SCAN was typically 30 to 50% narrower than HSE06's, which may itself be too wide."], "caution": "Some of these results are doubtful; see the notes after them.", "values": {"host_band_gap_eV": 3.5, "stable_charges": null, "transition_levels": [{"charges": "0/-1", "above_valence_band_eV": null, "below_conduction_band_eV": null}]}, "structure": {"cell": {"a": 5.574, "b": 12.697, "c": 5.568}, "sites": [["Sr", "4i", 0, 0.3524, 0], ["Sr", "4j", 0, 0.1453, 0.5], ["Rh", "2a", 0, 0, 0], ["Ta", "2c", 0.5, 0, 0.5], ["O", "4i", 0, 0.1642, 0], ["O", "4j", 0, 0.34, 0.5], ["O", "8o", 0.2529, 0, 0.2539]], "relaxed_in": "r²SCAN", "starting_structure": "a guess, made by putting other elements into another crystal's structure, and relaxing or resizing it with learned potentials"}, "ground_state": {"method": "r²SCAN", "program": "our DFT code", "energy_above_hull_meV_per_atom": 0, "magnetic_order": "none"}, "notes_on_the_results": {"notes": ["VASP then ran HSE06 on three of the defect's structures and on the perfect cell, with the atoms held. Those are the states that were stable in r²SCAN or might become so, with any other spin that lay lowest in PBEsol but that neither of the two could hold, and the hybrid hasn't tested any other charge. The valence-band top is the perfect cell's highest level, moved by r²SCAN's step from its k-point to the true top, and the gap of 3.5 eV is HSE06's by our DFT code. These values leave out spin–orbit coupling, which hardly changes the ground state's gap.", "The study in r²SCAN has these doubts. A hole traps itself beside it by 0.50 eV, and in the perfect crystal by 0.44 eV, so the defect hardly binds it, and the energy and levels at a charge of 0 aren't counted. The hybrid ran only on its structures, so a level beside a charge of 0 isn't settled here either.", "As the Fermi level rises through the gap, the defect's charge seems to go from 0 to −1. (0/−1) isn't settled, and came out 0.39 eV above the valence-band top and 3.11 eV below the conduction-band bottom. No positive state was found to be stable in the gap (but no starting structure put a second hole into the first one's distortion).", "Counting from the valence-band top, the study from r²SCAN's energies, in the same gap, has (0/−1) at 0.50 eV. That study's energy at a charge of 0 isn't plain r²SCAN's, whose self-interaction tends to spread a carrier. The trapped hole's energy is taken from its orbital, as calculated in the same structure without that carrier. Not all of that study's levels are settled.", "At a charge of −1, it has 6 O at 1.92 to 2.06 Å, where Ta had 6 O at 1.94 to 2.03 Å. At a charge of 0, with one unpaired electron and 52% of the atoms' spin on one Rh, it has 6 O at 1.89 to 2.04 Å, where Ta had 6 O at 1.94 to 2.03 Å.", "At a charge of 0, HSE06 leaves a force of 0.7 eV/Å, net of any in the perfect cell, on an atom, so that state might gain up to some tenths of an eV by relaxing. With self-interaction taken out, the study in r²SCAN traps a hole 0.50 eV from the valence-band top, at a charge of 0. Methods can differ by half an eV or more on such a carrier, even on one structure."], "on_the_method": {"known_error": "Only two deep acceptors' levels were checked, which were 0.06 and 0.13 eV deeper than measured."}}, "run_times": {"this_property": ["Our DFT code, r²SCAN single point (14 atoms, 48 k-points): 13 s on 4 vCPUs (Intel Xeon).", "Our DFT code, HSE06 single point with band energies (14 atoms, 48 k-points, bands at 3 k-points): 2.2 min on 16 vCPUs (Intel Xeon).", "Our DFT code, r²SCAN single point with band energies (14 atoms, 162 k-points, bands at 4 k-points): 22 s on 4 vCPUs (Intel Xeon).", "Our DFT code, r²SCAN DFPT Γ-point phonons, permittivity and Born charges with their ground state (14 atoms, 96 k-points, further k-points of its own for the field's response): 52 s on 16 vCPUs (AMD EPYC).", "pydefect, finite-size charge corrections, 16 runs: 2 to 4 s each on 4 vCPUs (Intel Xeon), summing to 47 s.", "Its runs, timed or not, include those on the perfect crystal, and the semilocal search for the defect's structures."]}}